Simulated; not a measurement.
{"formula": "V2Rh3Zn", "space_group": "P4/mmm", "property": "Bader charges", "method": {"name": "r²SCAN, with Bader's analysis of the density", "program": "our DFT code", "known_error": "In our tests on over 100 crystals, our DFT code's and VASP's mean charges of an element differed by 0.01 e in the median, and by about 0.3 e at most, in perchlorates, where our DFT code's match a calculation with all the electrons."}, "notes": ["Sites are numbered by element in the order of the structure's list, and are given only where an element's atoms differ by 0.05 e or more.", "A Bader charge is not an oxidation state: in a salt it's usually smaller, and in an alloy it also counts how the atoms share the space.", "Our own script averages the atoms' charges, and gives any maximum of the density on a bond between two like atoms of a non-metal or metalloid to those atoms.", "Electrons between the atoms, as in an electride, count as an atom's unless the density has a maximum there.", "The remaining notes are on the crystal's structure and ground state.", "r²SCAN can give a metal moments that are too large, or that the real one lacks, and can choose the wrong order."], "values": {"mean_charges_e": {"V": 1.16, "Rh": -0.89, "Zn": 0.36}, "charges_of_unlike_sites_e": {"Rh1": -1.05, "Rh2": -0.81}, "mean_basin_volumes_Å3": {"V": 9.5, "Rh": 17.0, "Zn": 11.1}}, "structure": {"cell": {"a": 2.811, "c": 10.254}, "sites": [["V", "2g", 0, 0, 0.1731], ["Rh", "1c", 0.5, 0.5, 0], ["Rh", "2h", 0.5, 0.5, 0.3309], ["Zn", "1b", 0, 0, 0.5]], "relaxed_in": "r²SCAN", "starting_structure": "a calculated one from the Alexandria database"}, "ground_state": {"method": "r²SCAN", "program": "our DFT code", "energy_above_hull_meV_per_atom": 26, "magnetic_order": "antiferromagnetic"}, "run_times": {"this_property": ["Our DFT code, r²SCAN single point with Bader charges (12 atoms, 648 k-points, spin-polarised): 36 s on 16 vCPUs (AMD EPYC)."]}}